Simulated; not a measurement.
{"property": "how strain changes a hop's barrier", "host": "bixbyite Y2O3", "formula": "Y2O3", "defect": "an interstitial Fe", "symbol": "Fe_i", "method": "Plane-wave PAW DFT, in a supercell of 160 sites with one k-point away from Γ, Gaussian smearing of 0.01 eV and no symmetry, at 0 K and without vibrations, dispersion or spin–orbit coupling. The starts are the lowest form and the highest saddle of the lowest path for long-range travel that a search with elastic bands had found in r²SCAN, without strain and with an older build. r²SCAN relaxed the atoms to 0.005 eV/Å without strain, and to 0.01 at each strain of the series. The saddle, to twice those forces, came from a minimum-mode search that tested its curvature and order once but not its ends, and was mostly followed by relaxations across that mode and our own Newton steps along it. HSE06 and PBEsol each moved the atoms again, without strain. Each method has its own lattice and elastic constants, and its cutoff's middle is 570 eV in r²SCAN, 510 eV in HSE06 and 510 eV in PBEsol. Each relaxed cell was searched for lower electronic states, with an open shell's net spin held. A strained one starts from the unstrained structure and magnetic order, so another form may come lower under strain. Dipoles come from the stress less the perfect supercell's, averaged over the defect's own symmetry. Charged formation energies have Kumagai and Oba's correction, with r²SCAN's static permittivity and its slope in the strain. Their dipoles take the band edge's own slope, in place of the program's estimated offset. A barrier is a plain difference of energies.", "known_error": "This kind missed its check against measurements. The main methods missed five measured migration volumes, all small, by 93% of their mean size on average. Only one was in a host with a gap, germanium, where r²SCAN has the right sign but over twice the size. No saddle's anisotropy was checked. A migration volume can depend on the supercell's size, mostly in oxides and Ge. In r²SCAN a larger supercell changed 13 of 77 migration volumes by over 10% and 0.5 Å³, with a median of 19% among those. Ten of them were among the 32 in oxides, and two among the five in Ge.", "definitions": "Strain and stress are positive in tension. The conventional cell's a lies along x and its b in the plane of x and y, and tensors are listed as xx, yy, zz, yz, xz and xy. The elastic dipole is minus the formation energy's slope in the strain, with the atoms' chemical potentials fixed. The relaxation volume is that energy's slope in the pressure, where 1 Å³ is 6.24 meV/GPa. It's the crystal's change of volume at a fixed number of sites. An atom's listed neighbours are only its nearest, and may leave out bonds that are over about a tenth longer. A charged defect's values depend on where its electrons go, and have the Fermi level tied to the valence band's top unless they name the conduction band. Where a strain splits either edge, dipoles and slopes take its mean. The barrier is the saddle's energy over the lowest form's, which needn't lie beside it, and leaves out the defect's formation. The migration dipole is the saddle's less the mean over the lowest form's orientations, and a positive migration volume means that pressure raises the barrier. Under biaxial strain the crystal is a film on the named plane with a free face, and under uniaxial stress a bar along the named direction with free sides, both by linear elasticity. Slopes are for the printed orientation under each equivalent plane or direction. The series takes at each sign the one that lowers the energy most, as if the defect could turn, and does so for the form and the saddle separately, so it gives the easiest copy of this hop, which needn't be enough for long-range travel. The barrier's slopes hold only while a strain splits the lowest form's orientations by less than kT.", "notes": ["This charge needn't be the stable one at a given Fermi level.", "All the methods share a supercell and k-point that needn't have the host's symmetry. Where an unpaired electron has nearly equal orbitals to choose from, that can pick one or turn the dipole."], "host_crystal": {"space_group": "Ia-3", "a_b_c_Å": {"r²SCAN": [10.609, 10.609, 10.609], "HSE06": [10.587, 10.587, 10.587], "PBEsol": [10.544, 10.544, 10.544]}, "volume_per_atom_Å3": {"r²SCAN": 14.93, "HSE06": 14.83, "PBEsol": 14.65}, "bulk_modulus_GPa": {"r²SCAN": 149, "HSE06": 149, "PBEsol": 149}, "elastic_constants_in_r²SCAN_GPa": {"C11": 223, "C12": 112, "C44": 75}, "band_gap_eV": {"r²SCAN": 4.67, "HSE06": 5.69, "PBEsol": 4.12}, "gap_under_pressure_meV_per_GPa": {"r²SCAN": 27.2, "HSE06": 28.9, "PBEsol": 25.6}}, "lowest_form": {"charge": 3, "net_spin_μB": 5, "structure_in_r²SCAN": {"point_group_within_0.04_Å": "2", "in_words": "One Fe lies between the sites, with 4 O at 1.85 to 1.91 Å. The host's other largest moves are O by 0.44 Å and O by 0.44 Å. The largest moments, in μB, are 3.79 on Fe, 0.25 on O, 0.25 on O and 0.21 on O.", "nearest_atoms_Å": ["Fe 0.00 0.00 0.00", "O -0.99 -1.12 1.09", "O 0.99 -1.12 -1.09", "O 1.23 0.96 1.11", "O -1.23 0.96 -1.11"]}, "Bader_charges_and_volumes_in_r²SCAN": "Fe +1.57 e and 8.6 Å³; the perfect host's O -1.47 e and 16.2 Å³; the perfect host's Y +2.21 e and 12.9 Å³", "elastic_dipole_eV": {"r²SCAN": [15.5, 14.1, 14.3, 0.0, -2.2, 0.0], "HSE06": [16.1, 14.8, 15.0, 0.0, -2.0, 0.0], "PBEsol": [14.9, 13.8, 13.9, 0.0, -2.3, 0.0]}, "relaxation_volume_Å3": {"r²SCAN": 15.8, "HSE06": 16.5, "PBEsol": 15.3}, "relaxation_volume_with_the_Fermi_level_at_the_conduction_band_Å3": {"r²SCAN": 28.8, "HSE06": 30.4, "PBEsol": 27.6}}, "saddle": {"charge": 3, "net_spin_μB": 5, "structure_in_r²SCAN": {"point_group_within_0.04_Å": "1", "in_words": "One Fe lies between the sites, with 3 O at 1.79 to 1.82 Å. The host's other largest moves are Y by 0.60 Å, Y by 0.35 Å and Y by 0.31 Å. The largest moments, in μB, are 3.76 on Fe, 0.29 on O, 0.29 on O and 0.28 on O.", "nearest_atoms_Å": ["Fe 0.00 0.00 0.00", "O -1.57 0.72 0.47", "O 0.78 -1.51 0.60", "O 0.44 0.70 -1.62", "Y -0.86 -0.93 2.42", "Y 2.36 -0.80 -1.16", "Y -0.67 2.63 -0.75"]}, "Bader_charges_and_volumes_in_r²SCAN": "Fe +1.48 e and 10.5 Å³", "elastic_dipole_eV": {"r²SCAN": [13.0, 14.0, 10.6, -2.3, -4.5, -3.8], "HSE06": [13.7, 14.6, 11.1, -2.6, -4.7, -3.8], "PBEsol": [12.4, 13.5, 10.2, -2.2, -4.3, -3.7]}, "relaxation_volume_Å3": {"r²SCAN": 13.5, "HSE06": 14.1, "PBEsol": 13.0}, "relaxation_volume_with_the_Fermi_level_at_the_conduction_band_Å3": {"r²SCAN": 26.6, "HSE06": 28.0, "PBEsol": 25.3}}, "hop": {"largest_moves_between_its_ends": "Fe by (1.1, 0.9, 1.3) Å", "barrier_eV": {"r²SCAN": 1.37, "HSE06": 1.53, "PBEsol": 1.22}, "migration_dipole_eV": {"r²SCAN": [-1.6, -0.7, -4.1, -2.3, -4.5, -3.8], "HSE06": [-1.6, -0.7, -4.2, -2.6, -4.7, -3.8], "PBEsol": [-1.8, -0.7, -4.0, -2.2, -4.3, -3.7]}, "migration_volume_Å3": {"r²SCAN": -2.3, "HSE06": -2.3, "PBEsol": -2.3}, "slopes_of_the_barrier": {"meV_per_%_of_biaxial_strain": {"(0 0 1)": {"r²SCAN": -18, "HSE06": -18, "PBEsol": -16}, "(0 1 0)": {"r²SCAN": 50, "HSE06": 52, "PBEsol": 50}, "(1 0 0)": {"r²SCAN": 31, "HSE06": 33, "PBEsol": 29}}, "meV_per_%_of_strain_under_uniaxial_stress": {"[1 1 0]": {"r²SCAN": 39, "HSE06": 39, "PBEsol": 38}, "[1 -1 0]": {"r²SCAN": -53, "HSE06": -53, "PBEsol": -51}, "[1 0 -1]": {"r²SCAN": -33, "HSE06": -36, "PBEsol": -32}, "[1 0 1]": {"r²SCAN": 74, "HSE06": 77, "PBEsol": 72}, "[0 1 -1]": {"r²SCAN": -15, "HSE06": -18, "PBEsol": -15}, "[0 1 1]": {"r²SCAN": 40, "HSE06": 45, "PBEsol": 38}}}, "classical_rates_with_an_assumed_prefactor_of_1e13_per_s": {"at_400_°C": {"log10_of_hops_per_s": {"r²SCAN": 2.7, "HSE06": 1.6, "PBEsol": 3.8}, "factor_at_1_GPa_of_pressure": {"r²SCAN": 1.3, "HSE06": 1.3, "PBEsol": 1.3}, "range_of_the_methods_in_decades": 2.3}}}, "agreement_of_the_methods": "Each of the defect's volumes and slopes has 3 methods. Of the 14 that aren't close to zero, they agree on every sign, and their range is a median 9% of the largest size.", "series_in_r²SCAN": {"hydrostatic_pressure": {"volume_change_%": [-1.5, 0.0, 1.5], "pressure_GPa": [2.31, 0.0, -2.16], "lowest_form": {"mean_distance_from_Fe_to_its_4_nearest_O_Å": [1.884, 1.883, 1.881]}, "saddle": {"mean_distance_from_Fe_to_its_3_nearest_O_Å": [1.803, 1.804, 1.806]}, "barrier_eV": [1.342, 1.372, 1.405]}, "biaxial_strain_on_(0 0 1)_unless_another_is_named": {"strain_%": [-2.0, -1.0, 0.0, 1.0, 2.0], "stress_GPa": [-4.7, -2.29, 0.0, 2.16, 4.2], "volume_change_per_unit_strain": 0.99, "lowest_form": {"plane": ["(1 0 0)", "(1 0 0)", null, "(0 1 0)", "(0 1 0)"], "mean_distance_from_Fe_to_its_4_nearest_O_Å": [1.883, 1.883, 1.883, 1.881, 1.879]}, "saddle": {"plane": ["(0 1 0)", "(0 1 0)", null, "(0 0 1)", "(0 0 1)"], "mean_distance_from_Fe_to_its_3_nearest_O_Å": [1.807, 1.805, 1.804, 1.808, 1.813]}, "barrier_eV": [1.262, 1.328, 1.372, 1.355, 1.315]}, "uniaxial_stress_along_[1 1 0]_unless_another_is_named": {"strain_%": [-1.0, 0.0, 1.0], "stress_GPa": [-1.81, 0.0, 1.76], "volume_change_per_unit_strain": 0.4, "lowest_form": {"direction": ["[1 0 1]", null, "[1 0 -1]"], "mean_distance_from_Fe_to_its_4_nearest_O_Å": [1.882, 1.883, 1.881]}, "saddle": {"direction": ["[1 0 1]", null, "[1 -1 0]"], "mean_distance_from_Fe_to_its_3_nearest_O_Å": [1.805, 1.804, 1.806]}, "barrier_eV": [1.319, 1.372, 1.344]}}, "run_times": ["r²SCAN relaxation and search for lower states of the perfect supercell, in the DFT code (160 atoms): 117 s on 16 vCPUs (AMD EPYC).", "r²SCAN relaxation and search for lower states, in the DFT code (161 atoms): 271 s on 16 vCPUs (AMD EPYC 9755).", "r²SCAN relaxations and searches for lower states under strain of the perfect supercell, in the DFT code, 7 runs (160 atoms): 205 to 550 s each on 16 vCPUs (AMD EPYC).", "r²SCAN relaxations and searches for lower states under strain, in the DFT code (161 atoms): 3,338 s on 16 vCPUs (Intel Xeon Platinum 8375C).", "r²SCAN saddle search and search for lower states, in the DFT code (161 atoms): 1,575 s on 16 vCPUs (AMD EPYC 9755).", "r²SCAN saddle searches and searches for lower states under strain, in the DFT code (161 atoms): 2,829 s on 16 vCPUs (AMD EPYC 9755).", "HSE06 relaxation and search for lower states of the perfect supercell, in the DFT code (160 atoms): 39 s on one H200.", "HSE06 relaxation and search for lower states, in the DFT code (161 atoms): 33 s on one H100.", "HSE06 saddle search and search for lower states, in the DFT code (161 atoms): 36 s on one H100.", "PBEsol relaxation and search for lower states of the perfect supercell, in the DFT code (160 atoms): 136 s on 8 vCPUs (AMD EPYC).", "PBEsol relaxation and search for lower states, in the DFT code (161 atoms): 382 s on 8 vCPUs (AMD EPYC 9755).", "PBEsol saddle search and search for lower states, in the DFT code (161 atoms): 520 s on 8 vCPUs (AMD EPYC 9755)."]}